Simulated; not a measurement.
{"formula": "VAgAl", "space_group": "P4/nmm", "property": "relaxed structure and formation energy", "method": {"name": "r²SCAN", "program": "dft", "known_error": "On alloys and other crystals with few anions or none in our tests, it missed measured formation enthalpies by 0.05 eV per atom and volumes by 1.5% on average. Its competing phases and elements may have used any of our builds. Put on one zero, their energies agreed within 0.13 meV per atom in nine of ten, but about one magnetic run in fifty ended in another state."}, "notes": ["A learned potential took the relaxation's first steps, and DFT finished it. No distortion of lower symmetry was looked for, except any that an order of spins or orbitals brings, so the crystal may be unstable against one.", "In our tests the cohesive energies of 22 transition metals missed by 0.4 eV per atom on average, and a compound carries its elements' errors in proportion.", "The states at the Fermi level are averaged over about 0.1 eV.", "The formation energy is relative to bcc V, fcc Ag and fcc Al.", "Our list of phases has no other structure of this formula, so none was compared.", "This is the lowest state found from eight collinear starts."], "structure": {"origin_choice": 2, "cell": {"a": 3.121, "c": 9.331}, "sites": [["V", "2c", 0.25, 0.25, 0.0599], ["Ag", "2c", 0.25, 0.25, 0.3969], ["Al", "2c", 0.25, 0.25, 0.7721]], "relaxed_in": "r²SCAN", "before_relaxation": {"source": "a calculated one from the Alexandria database", "space_group": "P4/nmm", "origin_choice": 2, "cell": {"a": 3.149, "c": 9.372}, "sites": [["V", "2c", 0.25, 0.25, 0.0609], ["Ag", "2c", 0.25, 0.25, 0.3956], ["Al", "2c", 0.25, 0.25, 0.7728]]}}, "values": {"formation_energy_eV_per_atom": -0.168, "energy_above_hull_meV_per_atom": 66, "cohesive_energy_eV_per_atom": 3.88, "band_gap_eV": 0.0, "states_at_fermi_level_per_eV_per_atom": 0.41, "unenhanced_sommerfeld_coefficient_mJ_per_K2_per_mol_of_atoms": 0.97, "density_g_per_cm3": 6.79, "volume_Å3_per_atom": 15.14, "magnetic_order": "none", "dimensions_of_bonding": 3, "is_polar": false, "nearest_neighbours_Å": {"V–V": 2.47, "V–Al": 2.68, "Ag–Al": 2.71}, "neighbours": {"V": "8 V (4 at 2.47 and 4 at 3.12 Å), 5 Al (1 at 2.68 and 4 at 2.71 Å) and 1 Ag at 3.14 Å", "Ag": "4 Al at 2.71 Å, 8 Ag (4 at 2.93 and 4 at 3.12 Å) and 1 V at 3.14 Å", "Al": "5 V (1 at 2.68 and 4 at 2.71 Å), 4 Ag at 2.71 Å and 4 Al at 3.12 Å"}, "lowest_mixture_of_other_formulas": [{"formula": "VAl", "space_group": "P2_1/m", "share_of_atoms": 0.667, "formation_energy_eV_per_atom": -0.351, "structure_is_from": "OQMD"}, {"formula": "Ag", "share_of_atoms": 0.333}], "energy_above_that_mixture_meV_per_atom": 66}, "notes_on_the_results": {"notes": ["The hull is built from a list of measured and predicted phases of these elements, in the same method. Most of those were relaxed by a learned potential and then loosely by DFT, which in a few left the potential's cell as it was. Where a further search of such a phase's structure and magnetic order ended lower and lowers the hull, that result counts.", "The relaxed crystal is itself among the listed phases, one from Alexandria."]}, "run_times": {"relaxation_and_ground_state": ["The learned potential PET-OMat, first guess at the structure, which DFT may not use (6 atoms): 11 s on 4 vCPUs (AMD EPYC).", "r²SCAN single point, 14 runs: from 7 s (6 atoms, 100 k-points, spin-polarised) to 36 s (12 atoms, 192 k-points, spin-polarised, light settings) on 4 vCPUs, summing to 3.8 min.", "r²SCAN relaxation (6 atoms, 392 k-points, 6 steps): 7 s on 4 vCPUs (AMD EPYC 9R45).", "r²SCAN single point with band energies (6 atoms, 486 k-points, bands at 234 k-points): 27 s on 4 vCPUs (Intel Xeon Platinum 8259CL).", "Together these used 18 vCPU-minutes."]}}